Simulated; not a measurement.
{"formula": "In0.369Al0.631P", "space_group": "F-43m", "property": "random alloy", "of": {"alloy": "In1-xAlxP", "x": 0.631}, "method": {"name": "r²SCAN+rVV10 on a special quasirandom cell of 130 atoms, at 0 K and without the entropy of mixing; the gap is HSE06's without spin–orbit coupling, self-consistent on one k-point, plus what a dense mesh adds in the end members, and with degenerate band edges averaged", "program": "The DFT code, and icet 4.0 for the arrangement", "known_error": "In our tests on 14 alloys of tetrahedral semiconductors, the gap (with spin–orbit coupling, where that was calculated) was on average 0.2 eV narrower than the measured one (mostly at low temperature); outside the nitrides the bowing was on average 0.1 eV off, and usually too small; and six alloys' interaction parameters lay on average 0.03 eV from those fitted to phase diagrams, usually above."}, "notes": ["The gap with spin–orbit coupling is HSE06's, less the 0.02 eV that the coupling takes from the end members' gaps in r²SCAN+rVV10, in proportion.", "The distances are means over each shared site's 4 nearest atoms.", "Our list of phases has no other structure of this formula, so none was compared."], "values": {"band_gap_eV": 2.3, "band_gap_with_spin_orbit_eV": 2.28, "gap_type": "indirect", "valence_top_at": "Γ", "conduction_bottom_at": "X", "least_direct_gap_at_the_points_calculated_eV": 2.98, "bowing_at_this_x_eV": 0.09, "end_members_gaps_in_this_structure_eV": {"InP": 1.42, "AlP": 2.28}, "mixing_energy_meV_per_atom": 9.8, "interaction_parameter_eV_per_shared_site": 0.084, "formation_energy_eV_per_atom": -0.58, "density_g_per_cm3": 3.39, "volume_Å3_per_atom": 22.13, "volume_above_vegards_law_percent": -0.4, "mean_nearest_neighbour_distances_Å": {"In–P": 2.53, "Al–P": 2.38}}, "structure": {"cell": {"a": 5.615}, "sites": [[{"In": 0.369, "Al": 0.631}, "4a", 0, 0, 0], ["P", "4c", 0.25, 0.25, 0.25]], "relaxed_in": "r²SCAN+rVV10", "starting_structure": "one between the relaxed InP and AlP, both begun in the structure of InP, which is a measured one from the Crystallography Open Database"}, "ground_state": {"method": "r²SCAN+rVV10", "program": "dft", "energy_above_hull_meV_per_atom": 10}, "notes_on_the_results": {"notes": ["The bowing is of the gap from Γ to X, which is 2.38 eV in InP and 2.28 in AlP.", "The structure is the supercell's average, in InP's symmetry, and the atoms lie up to 0.24 Å from its sites. A learned potential took the relaxation's first steps, and DFT finished it.", "The formation energy is relative to fcc Al, fcc In and black P (measured enthalpies start from red P or else from white P, which lies higher)."]}, "run_times": {"this_property": ["r²SCAN+rVV10 single point, 6 runs (2 atoms): from 2 s (9×9×9 k-mesh) to 16 s (520 k-points) on 4 vCPUs, summing to 38 s.", "r²SCAN+rVV10 relaxation, 2 runs (2 atoms, 6×6×6 k-mesh, 4 steps): 4 to 5 s each on 4 vCPUs.", "r²SCAN+rVV10 relaxation (130 atoms, 2×2×2 k-mesh, 4 steps): 6.8 min on 16 vCPUs (AMD EPYC).", "r²SCAN+rVV10 single point with band energies, 8 runs (2 atoms): from 2 s (6×6×6 k-mesh, bands at 45 k-points) to 10 s (65 k-points, bands at 5 k-points) on 4 vCPUs, summing to 31 s.", "r²SCAN+rVV10 single point with band energies (130 atoms, 1 k-point, bands at 8 k-points): 4.3 min on 16 vCPUs (AMD EPYC).", "The learned potential PET-MAD, first guess at the structure, which DFT may not use (2 atoms): 13 s on 4 vCPUs (AMD EPYC).", "The learned potential PET-MAD, relaxations of the shaken end members, with the choice of their supercell (130 atoms): 2.2 min on 4 vCPUs (AMD EPYC).", "HSE06 single point with band energies, 4 runs (2 atoms, bands at 5 k-points): from 6 s (6×6×6 k-mesh) to 23 s (65 k-points) on 16 vCPUs, summing to 62 s.", "icet and the learned potential PET-MAD, search for a special quasirandom structure, and its relaxation to start DFT from (130 atoms): 75 s on 4 vCPUs (AMD EPYC).", "r²SCAN+rVV10+SOC single point with band energies, 2 runs (2 atoms, 65 k-points, bands at 5 k-points): 14 to 19 s each on 4 vCPUs (Intel Xeon).", "HSE06 single point with unfolded bands (130 atoms, 1 k-point, bands at 3 k-points): 15 min on 32 vCPUs (AMD EPYC).", "Together these used 12 vCPU-hours.", "Its runs, timed or not, include those on its pure end members."]}}